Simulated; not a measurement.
{"formula": "BaCeW2N6", "space_group": "Amm2", "property": "effective masses", "method": {"name": "r²SCAN without spin–orbit coupling or phonons, as the bare bands' conductivity masses, averaged over each edge's carriers at 300 K", "program": "The DFT code and BoltzTraP2 26.3.1", "known_error": "We have no test on f bands, whose masses depend strongly on the functional."}, "notes": ["A carrier's mass is the harmonic mean over directions.", "The distance to the next band is the least at one k-point, among the states within 0.1 eV of the edge.", "Coordinates of k are in the reciprocal axes of the conventional cell."], "caution": "Some of these results are doubtful; see the notes after them.", "structure": {"cell": {"a": 3.825, "b": 7.816, "c": 9.408}, "sites": [["Ba", "2a", 0, 0, 0], ["Ce", "2a", 0, 0, 0.4274], ["W", "4e", 0.5, 0.2327, 0.7317], ["N", "2b", 0.5, 0, 0.2718], ["N", "2b", 0.5, 0, 0.7959], ["N", "4d", 0, 0.2401, 0.2873], ["N", "4e", 0.5, 0.2086, 0.5432]], "relaxed_in": "r²SCAN", "starting_structure": "a calculated one, made by putting other elements into a structure from the Materials Project or the Crystallography Open Database and relaxing it with the learned potential PET-OMat"}, "values": {"electron_mass_mₑ": 0.27, "electron_masses_by_direction_mₑ": {"along a": 0.17, "along b": 0.2, "along c": 7.5}, "electron_density_of_states_mass_mₑ": 0.56, "effective_density_of_conduction_states_at_300_K_per_cm3": 1.1e+19, "conduction_bottom_at": "zone-boundary point k = (0, 0, 1)", "distance_to_the_next_conduction_band_eV": 0.62, "hole_mass_mₑ": 1.6, "hole_masses_by_direction_mₑ": {"along a": 1.2, "along c": 1.8, "along b": 2.0}, "hole_density_of_states_mass_mₑ": 1.6, "effective_density_of_valence_states_at_300_K_per_cm3": 5.3e+19, "valence_top_at": "zone-boundary point k = (0.5, 0, 1)", "distance_to_the_next_valence_band_eV": 0.61}, "ground_state": {"method": "r²SCAN", "program": "dft", "energy_above_hull_meV_per_atom": 0, "magnetic_order": "none"}, "notes_on_the_results": {"notes": ["The gap of these bands, 0.24 eV, is well under HSE06's with spin–orbit coupling, 0.71, so a light band's mass is probably too light.", "The conduction band may be cerium's 4f, which r²SCAN misplaces.", "The remaining notes are on the crystal's structure and ground state.", "In r²SCAN, a gap as narrow as this crystal's is often half the real one, or less."]}, "run_times": {"this_property": ["r²SCAN single point with band energies (10 atoms, 168 k-points, bands at 74 k-points): 27 s on 4 vCPUs (Intel Xeon).", "r²SCAN single point with band energies, 5 runs (10 atoms, 168 k-points): from 7 s (bands at 227 k-points) to 24 s (bands at 251 k-points) on 16 vCPUs (AMD EPYC), summing to 62 s.", "BoltzTraP2, band interpolation and Boltzmann transport (10 atoms, 3 bands, 761 irreducible k-points): 35 s on 4 vCPUs (AMD EPYC).", "Together these used 21 vCPU-minutes."]}}